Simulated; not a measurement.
{"material": "P6₃/mmc Hf₃Al₃C₅(0001) on P6₃mc Ru₇B₃(10-10)", "family": "joints between two conductors", "design": {"substrate": "Ru7B3", "film": "Hf3Al3C5", "fit": 1}, "method": "One abrupt interface between two stoichiometric slabs in vacuum, at 0 K, with the film strained to the substrate. Indices are on the axes of each space group's standard setting. Each crystal was relaxed beforehand in r²SCAN+rVV10 in VASP. The learned potential PET-MAD ranked its faces and endings, and with D3 chose the arrangement, and but for magnetic metals and some other magnets set the film's thinning and inner displacements and each slab's far face, which DFT holds as they are. r²SCAN+rVV10 in our DFT code (PAW, 480 eV, dipole correction) relaxed up to 6 Å on each side of the interface, and the same atoms of each slab alone, for up to three pairs of endings. The values are those of the pair with the highest work of separation less the cost of its two cuts, which is the potential's less what the bare slabs gain in DFT.", "check_against_measurements": {"summary": "The works were compared with published values for 30 pairs. The 6 pairs of solid elements, whose values rest on estimated surface energies, were 0.27 J/m² off (root mean square), but the 24 of a metal on a carbide, nitride or boride, mostly measured as liquid drops and then raised by 28% (the median by which the solid metals' calculated surface energies exceed their liquids' measured surface tensions), were 1.3 J/m² too high on average, and their differences hardly beat predicting none (1.15 against 1.26 J/m²). The work functions of 41 faces, nearly all of elements, were 0.31 eV off, and 0.11 eV too low on average. Works between other compounds, and the distance, are unchecked. About a fifth of the library was added after this comparison: most of its magnets, ordered alloys and semimetals, every crystal of over 24 atoms, and those with Pr, Nd or a noble gas.", "properties": {"work of separation": {"bar": "missed, with an error in a change of 1.18 J/m², against a bar of 0.45 and 1.44 for predicting no change", "least_change_taken_as_resolved": "1.45 J/m²"}, "contact potential": {"bar": "missed, with an error in a change of 0.41 eV, against a bar of 0.30 and 0.82 for predicting no change", "least_change_taken_as_resolved": "0.45 eV"}}}, "warnings": ["Nothing tests how far the two crystals would react in time, or whether this interface could be grown. Other faces, endings or oxygen contents can give very different values."], "caution": "Some of these results are doubtful; see the notes after them.", "substrate": {"formula": "Ru7B3", "space_group": "P6_3mc", "lattice_lengths_A": [7.454, 7.454, 4.7], "face": "(10-10)", "cells_in_the_ending": 1, "outer_planes_before_relaxing": "Ru₃, B₂ at 0.7 Å, Ru at 1.0 Å, RuB at 1.7 Å", "on_the_relaxed_bare_face": "each element's outermost atom lies at a depth of 0.0 Å for Ru and 0.2 Å for B", "bare_work_function_eV": 4.83}, "film": {"formula": "Hf3Al3C5", "space_group": "P6_3/mmc", "lattice_lengths_A": [3.312, 3.312, 27.327], "face": "(0001)", "cells_in_the_ending": 1, "outer_planes_before_relaxing": "Al, C at 0.7 Å, Hf at 2.2 Å", "on_the_relaxed_bare_face": "each element's outermost atom lies at a depth of 0.0 Å for Al, 0.6 Å for C and 2.2 Å for Hf", "note": "The lattice lengths are the unstrained crystal's, and the bare levels the strained film's.", "bare_work_function_eV": 3.18}, "fit": "11 cells of Hf₃Al₃C₅(0001) on 3 of Ru₇B₃(10-10), with [5-4-10] along [1-213], in 105.1 Å² and 241 atoms; the film is strained by +3.1% and −2.5% in the plane and +0.0% along its normal", "values": {"work_of_separation_J_per_m2": 4.05, "shortest_distance_across_A": 2.28, "contact_potential_eV": -1.65}, "standard_errors": {}, "definitions": {"work_of_separation_J_per_m2": "The energy to part the interface into two relaxed slabs, with the film still strained.", "shortest_distance_across_A": "The shortest distance between an atom of the substrate and one of the film.", "contact_potential_eV": "The film's work function less the substrate's, on the bare faces that join."}, "search": ["the learned potential PET-MAD, with D3's dispersion, relaxed 96 placings of 6 pairs of endings, and has a work of separation of 4.26 J/m² for this one", "Ru₇B₃ ends, before relaxing and in one cell of its face, in Ru₃, B₂ at 0.7 Å, Ru at 1.0 Å, RuB at 1.7 Å", "Hf₃Al₃C₅ ends, before relaxing and in one cell of its face, in Al, C at 0.7 Å, Hf at 2.2 Å"], "other_endings": ["in the same DFT with Ru₇B₃ ending in Ru₂, B₂ at 0.4 Å, Ru at 0.8 Å, RuB at 1.5 Å (the cut goes through a plane of Ru₃, and leaves it partly filled, with Ru₂), which ranks 0.28 J/m² behind: contact potential −1.60 eV and work of separation 4.05 J/m², with a bare work function of 4.78 eV for Ru₇B₃ and Al–B nearest across (its joined cell's furthest atom, of Al, moved 0.80 Å)", "in the same DFT with Ru₇B₃ ending in Ru, Ru₃ at 1.3 Å, B₂ at 1.8 Å, Ru at 2.1 Å (the cut goes through a plane of Ru₃, and leaves it partly filled, with Ru), which ranks 0.45 J/m² behind: contact potential −1.52 eV and work of separation 3.89 J/m², with a bare work function of 4.70 eV for Ru₇B₃ and C–Ru nearest across (its joined cell's furthest atom, of Al, moved 1.63 Å; less sure, for a rearranged joined cell and the start of a reaction or of mixing)"], "bonding": "shortest distance across 2.28 Å (Al–B, the film's atom first); contacts within 1.17 times their covalent radii and 0.7 Å of both atoms' shortest: Al–B 1.9 per nm² at 2.28–2.31 Å, Al–Ru 26.6 per nm² at 2.37–3.07 Å, C–Ru 2.9 per nm² at 2.39–2.57 Å", "structure": {"cell_A": [[4.7, 7.454, 0.0], [-9.399, 7.454, 0.0], [0.0, 0.0, 38.4]], "symbols": "Ru Ru Ru B B Ru Ru B Ru Ru Ru Ru B Ru Ru B B Ru Ru Ru Ru Ru Ru B B Ru Ru B Ru Ru Ru Ru B Ru Ru B B Ru Ru Ru Ru Ru Ru B B Ru Ru B Ru Ru Ru Ru B Ru Ru B B Ru Ru Ru Ru Ru Ru B B Ru Ru B Ru Ru Ru Ru B Ru Ru B B Ru Ru Ru Ru Ru Ru B B Ru Ru B Ru Ru Ru Ru B Ru Ru B B Ru Ru Ru Ru Ru Ru B B Ru Ru B Ru Ru Ru Ru B Ru Ru B B Ru Ru Ru Al C Al C Hf C Hf C Hf C Al Al C Al C Hf C Hf C Hf C Al Al C Al C Hf C Hf C Hf C Al Al C Al C Hf C Hf C Hf C Al Al C Al C Hf C Hf C Hf C Al Al C Al C Hf C Hf C Hf C Al Al C Al C Hf C Hf C Hf C Al Al C Al C Hf C Hf C Hf C Al Al C Al C Hf C Hf C Hf C Al Al C Al C Hf C Hf C Hf C Al Al C Al C Hf C Hf C Hf C Al", "substrate_atoms": 120, "positions_from_the_learned_potential_A": [[-4.91, 11.18, 6.72], [-6.26, 6.04, 6.94], [-1.56, 8.87, 6.94], [-3.66, 12.89, 6.97], [-3.65, 9.46, 6.97], [-3.82, 7.45, 7.59], [-2.51, 11.18, 7.86], [-1.15, 7.45, 8.37], [-4.74, 9.8, 8.88], [-4.74, 12.56, 8.88], [-7.11, 6.02, 9.44], [-2.4, 8.88, 9.44], [-3.38, 11.18, 9.84], [-9.39, 7.45, 10.19], [-1.53, 11.18, 10.82], [-1.11, 9.06, 11.11], [-5.81, 5.84, 11.11], [-3.87, 9.82, 11.55], [-3.87, 12.54, 11.55], [-2.34, 7.45, 11.78], [-4.69, 7.45, 12.89], [-1.47, 9.83, 13.12], [-6.23, 5.09, 13.13], [-3.4, 9.06, 13.51], [-3.48, 13.3, 13.57], [-3.89, 11.19, 13.87], [-2.33, 7.42, 14.44], [-0.99, 11.2, 14.82], [-4.69, 13.57, 15.34], [-4.75, 8.85, 15.09], [-2.36, 9.79, 15.7], [-2.36, 12.54, 15.78], [-3.51, 7.4, 16.24], [-4.78, 11.24, 16.68], [-1.52, 7.41, 17.04], [-6.06, 5.37, 17.59], [-1.34, 9.43, 17.59], [-3.68, 13.55, 17.96], [-3.95, 8.89, 17.57], [-2.52, 11.03, 18.05], [-0.21, 3.72, 6.72], [3.14, 6.04, 6.94], [-6.26, 8.87, 6.94], [1.04, 5.44, 6.97], [1.05, 2.01, 6.97], [-8.52, 7.45, 7.59], [2.19, 3.72, 7.86], [-5.85, 7.45, 8.37], [-0.04, 2.34, 8.88], [-0.04, 5.11, 8.88], [2.29, 6.02, 9.44], [-7.1, 8.88, 9.44], [1.32, 3.73, 9.84], [0.0, 7.45, 10.19], [-6.23, 11.18, 10.82], [-5.81, 9.06, 11.11], [3.59, 5.84, 11.11], [0.83, 2.37, 11.55], [0.83, 5.09, 11.55], [-7.04, 7.45, 11.78], [-9.39, 7.45, 12.89], [-6.24, 9.83, 13.12], [3.19, 5.12, 13.14], [-8.2, 9.08, 13.57], [1.25, 5.87, 13.56], [0.84, 3.75, 13.89], [-7.07, 7.47, 14.48], [-5.79, 11.23, 14.79], [-0.01, 6.05, 15.28], [-0.02, 1.46, 15.32], [-7.04, 9.82, 15.75], [2.35, 5.16, 15.85], [-8.2, 7.54, 16.4], [-0.04, 3.77, 16.79], [-6.16, 7.49, 17.03], [-5.73, 12.91, 17.6], [-5.98, 9.59, 17.52], [0.72, 6.01, 17.93], [0.95, 1.56, 17.91], [2.43, 3.9, 18.27], [-0.21, 11.18, 6.72], [-1.56, 6.04, 6.94], [-1.56, 1.41, 6.94], [-3.66, 5.44, 6.97], [1.05, 9.46, 6.97], [0.88, 7.45, 7.59], [-2.51, 3.72, 7.86], [3.55, 7.45, 8.37], [-0.04, 9.8, 8.88], [-4.74, 5.11, 8.88], [-2.41, 6.02, 9.44], [2.29, 8.88, 9.44], [-3.38, 3.73, 9.84], [-4.7, 7.45, 10.19], [-1.53, 3.73, 10.82], [-1.11, 1.61, 11.11], [-1.11, 5.84, 11.11], [0.83, 9.82, 11.55], [-3.87, 5.09, 11.55], [2.35, 7.45, 11.78], [0.01, 7.45, 12.89], [-1.5, 2.35, 13.15], [-1.49, 5.08, 13.14], [1.25, 9.04, 13.55], [-3.44, 5.83, 13.52], [-3.84, 3.71, 13.86], [2.36, 7.47, 14.53], [-1.04, 3.7, 14.85], [-4.73, 6.0, 15.18], [0.0, 8.86, 15.27], [-2.38, 2.34, 15.87], [-2.36, 5.08, 15.82], [1.2, 7.45, 16.44], [-0.12, 11.18, 16.8], [3.24, 7.49, 17.21], [-1.31, 5.39, 17.69], [-1.1, 2.08, 17.63], [-4.0, 6.08, 17.74], [0.61, 8.85, 17.94], [-2.42, 3.66, 18.14], [-1.94, 3.46, 31.68], [-0.85, 1.88, 31.47], [-0.84, 1.88, 29.51], [-1.97, 3.46, 28.61], [2.0, 9.11, 27.22], [-0.83, 1.88, 25.93], [-1.95, 3.47, 24.59], [2.04, 9.12, 23.23], [-0.78, 1.89, 21.98], [-1.95, 3.49, 20.46], [2.19, 9.06, 19.74], [3.19, 7.53, 31.68], [-5.12, 13.4, 31.47], [-5.11, 13.4, 29.51], [3.16, 7.52, 28.61], [2.43, 5.72, 27.22], [-5.1, 13.4, 25.93], [3.16, 7.53, 24.6], [2.44, 5.7, 23.21], [-5.09, 13.41, 22.03], [3.18, 7.54, 20.67], [2.53, 5.92, 19.68], [0.62, 5.49, 31.68], [1.72, 3.91, 31.47], [1.73, 3.91, 29.51], [0.59, 5.49, 28.61], [-0.14, 3.69, 27.22], [1.73, 3.91, 25.93], [0.61, 5.49, 24.58], [-0.1, 3.69, 23.2], [1.76, 3.9, 21.86], [0.58, 5.57, 20.39], [-0.1, 3.73, 19.49], [-3.22, 13.63, 31.68], [-2.13, 12.04, 31.47], [-2.12, 12.04, 29.51], [-3.25, 13.62, 28.61], [-3.98, 11.82, 27.22], [-2.11, 12.04, 25.93], [-3.25, 13.62, 24.6], [-3.97, 11.8, 23.22], [-2.08, 12.04, 21.95], [-3.26, 13.6, 20.45], [-4.1, 11.79, 19.72], [-5.79, 11.59, 31.68], [-4.69, 10.01, 31.47], [-4.68, 10.01, 29.51], [-5.81, 11.59, 28.61], [-6.55, 9.78, 27.22], [-4.68, 10.01, 25.93], [-5.82, 11.58, 24.58], [-6.53, 9.78, 23.2], [-4.65, 9.98, 21.98], [-5.91, 11.52, 20.41], [-6.44, 9.47, 19.7], [1.05, 2.11, 31.68], [-7.26, 7.98, 31.47], [-7.25, 7.98, 29.51], [1.02, 2.1, 28.61], [-9.11, 7.75, 27.22], [-7.24, 7.98, 25.93], [1.03, 2.11, 24.58], [-9.09, 7.74, 23.24], [-7.21, 7.94, 21.99], [1.0, 2.04, 20.39], [-9.18, 7.66, 19.76], [-4.93, 4.82, 31.68], [-3.84, 3.23, 31.47], [-3.83, 3.23, 29.51], [-4.96, 4.81, 28.61], [-0.99, 10.46, 27.22], [-3.82, 3.24, 25.93], [-4.95, 4.81, 24.61], [-0.96, 10.47, 23.24], [-3.78, 3.27, 22.0], [-4.95, 4.84, 20.67], [-0.74, 10.56, 19.64], [-2.8, 10.24, 31.68], [-1.7, 8.65, 31.47], [-1.69, 8.65, 29.51], [-2.82, 10.24, 28.61], [-3.56, 8.43, 27.22], [-1.69, 8.66, 25.93], [-2.82, 10.24, 24.59], [-3.52, 8.46, 23.25], [-1.64, 8.68, 21.97], [-2.78, 10.26, 20.4], [-3.51, 8.29, 19.79], [-5.36, 8.21, 31.68], [-4.27, 6.62, 31.47], [-4.25, 6.62, 29.51], [-5.39, 8.2, 28.61], [-6.12, 6.4, 27.22], [-4.25, 6.62, 25.93], [-5.38, 8.21, 24.61], [-6.12, 6.39, 23.26], [-4.23, 6.63, 22.05], [-5.37, 8.11, 20.66], [-6.02, 6.38, 19.66], [0.2, 8.88, 31.68], [1.29, 7.3, 31.47], [1.3, 7.3, 29.51], [0.17, 8.88, 28.61], [-0.57, 7.07, 27.22], [1.3, 7.3, 25.93], [0.18, 8.89, 24.59], [-0.53, 7.09, 23.24], [1.33, 7.31, 21.99], [0.22, 8.9, 20.44], [-0.63, 7.17, 19.64], [-2.37, 6.85, 31.68], [-1.27, 5.27, 31.47], [-1.26, 5.26, 29.51], [-2.4, 6.85, 28.61], [-3.13, 5.04, 27.22], [-1.26, 5.27, 25.93], [-2.38, 6.85, 24.6], [-3.07, 5.04, 23.26], [-1.2, 5.3, 21.96], [-2.35, 6.88, 20.67], [-3.14, 5.17, 19.88]], "relaxed_positions_A": [[-4.91, 11.18, 6.72], [-6.26, 6.04, 6.94], [-1.56, 8.87, 6.94], [-3.66, 12.89, 6.97], [-3.65, 9.46, 6.97], [-3.82, 7.45, 7.59], [-2.51, 11.18, 7.86], [-1.15, 7.45, 8.37], [-4.74, 9.8, 8.88], [-4.74, 12.56, 8.88], [-7.11, 6.02, 9.44], [-2.4, 8.88, 9.44], [-3.38, 11.18, 9.84], [-9.39, 7.45, 10.19], [-1.53, 11.18, 10.82], [-1.11, 9.06, 11.11], [-5.81, 5.84, 11.11], [-3.87, 9.82, 11.55], [-3.87, 12.54, 11.55], [-2.34, 7.45, 11.78], [-4.69, 7.45, 12.89], [-1.47, 9.84, 13.11], [-6.22, 5.07, 13.13], [-3.38, 9.05, 13.52], [-3.48, 13.29, 13.58], [-3.88, 11.18, 13.84], [-2.33, 7.41, 14.44], [-0.91, 11.19, 14.88], [-4.71, 13.53, 15.32], [-4.75, 8.86, 15.12], [-2.38, 9.82, 15.7], [-2.38, 12.53, 15.82], [-3.52, 7.43, 16.23], [-4.86, 11.22, 16.74], [-1.56, 7.41, 17.05], [-6.04, 5.37, 17.64], [-1.39, 9.46, 17.61], [-3.73, 13.53, 18.0], [-3.92, 8.89, 17.59], [-2.58, 11.07, 18.06], [-0.21, 3.72, 6.72], [3.14, 6.04, 6.94], [-6.26, 8.87, 6.94], [1.04, 5.44, 6.97], [1.05, 2.01, 6.97], [-8.52, 7.45, 7.59], [2.19, 3.72, 7.86], [-5.85, 7.45, 8.37], [-0.04, 2.34, 8.88], [-0.04, 5.11, 8.88], [2.29, 6.02, 9.44], [-7.1, 8.88, 9.44], [1.32, 3.73, 9.84], [0.0, 7.45, 10.19], [-6.23, 11.18, 10.82], [-5.81, 9.06, 11.11], [3.59, 5.84, 11.11], [0.83, 2.37, 11.55], [0.83, 5.09, 11.55], [-7.04, 7.45, 11.78], [-9.39, 7.45, 12.89], [-6.24, 9.85, 13.11], [3.19, 5.11, 13.14], [-8.18, 9.07, 13.57], [1.24, 5.86, 13.58], [0.84, 3.74, 13.87], [-7.07, 7.46, 14.48], [-5.76, 11.21, 14.83], [-0.03, 6.06, 15.29], [-0.02, 1.44, 15.31], [-7.05, 9.8, 15.78], [2.35, 5.16, 15.88], [-8.21, 7.51, 16.42], [-0.09, 3.74, 16.85], [-6.15, 7.49, 17.07], [-5.78, 12.91, 17.67], [-6.0, 9.57, 17.6], [0.61, 6.0, 17.97], [0.87, 1.51, 17.92], [2.33, 3.9, 18.24], [-0.21, 11.18, 6.72], [-1.56, 6.04, 6.94], [-1.56, 1.41, 6.94], [-3.66, 5.44, 6.97], [1.05, 9.46, 6.97], [0.88, 7.45, 7.59], [-2.51, 3.72, 7.86], [3.55, 7.45, 8.37], [-0.04, 9.8, 8.88], [-4.74, 5.11, 8.88], [-2.41, 6.02, 9.44], [2.29, 8.88, 9.44], [-3.38, 3.73, 9.84], [-4.7, 7.45, 10.19], [-1.53, 3.73, 10.82], [-1.11, 1.61, 11.11], [-1.11, 5.84, 11.11], [0.83, 9.82, 11.55], [-3.87, 5.09, 11.55], [2.35, 7.45, 11.78], [0.01, 7.45, 12.89], [-1.5, 2.37, 13.14], [-1.49, 5.07, 13.14], [1.27, 9.04, 13.57], [-3.44, 5.84, 13.53], [-3.82, 3.71, 13.84], [2.35, 7.45, 14.54], [-0.99, 3.7, 14.89], [-4.75, 6.01, 15.19], [0.01, 8.87, 15.26], [-2.36, 2.34, 15.88], [-2.39, 5.07, 15.84], [1.17, 7.44, 16.5], [-0.14, 11.2, 16.85], [3.24, 7.48, 17.13], [-1.4, 5.37, 17.74], [-1.18, 2.06, 17.71], [-3.97, 6.1, 17.75], [0.54, 8.85, 17.96], [-2.48, 3.63, 18.2], [-2.04, 3.45, 31.79], [-0.95, 1.87, 31.57], [-0.94, 1.87, 29.61], [-2.07, 3.45, 28.71], [1.9, 9.1, 27.32], [-0.93, 1.87, 26.03], [-2.06, 3.46, 24.69], [1.93, 9.11, 23.33], [-0.89, 1.89, 22.07], [-2.05, 3.49, 20.55], [2.05, 9.06, 19.84], [3.09, 7.52, 31.79], [-5.22, 13.39, 31.57], [-5.21, 13.39, 29.61], [3.06, 7.52, 28.71], [2.33, 5.71, 27.32], [-5.2, 13.39, 26.03], [3.06, 7.52, 24.71], [2.34, 5.7, 23.32], [-5.2, 13.4, 22.1], [3.06, 7.52, 20.72], [2.37, 5.86, 19.79], [0.52, 5.49, 31.79], [1.62, 3.9, 31.57], [1.63, 3.9, 29.61], [0.49, 5.48, 28.71], [-0.24, 3.68, 27.32], [1.63, 3.91, 26.03], [0.5, 5.48, 24.68], [-0.21, 3.69, 23.31], [1.65, 3.9, 22.01], [0.47, 5.57, 20.53], [-0.17, 3.73, 19.61], [-3.32, 13.62, 31.79], [-2.23, 12.04, 31.57], [-2.22, 12.03, 29.61], [-3.35, 13.62, 28.71], [-4.08, 11.81, 27.32], [-2.21, 12.04, 26.03], [-3.36, 13.61, 24.7], [-4.08, 11.8, 23.32], [-2.2, 12.04, 22.05], [-3.38, 13.59, 20.54], [-4.19, 11.78, 19.8], [-5.89, 11.59, 31.79], [-4.79, 10.0, 31.57], [-4.78, 10.0, 29.61], [-5.91, 11.58, 28.71], [-6.65, 9.78, 27.32], [-4.78, 10.0, 26.03], [-5.92, 11.58, 24.68], [-6.64, 9.78, 23.31], [-4.77, 9.97, 22.08], [-6.01, 11.53, 20.52], [-6.59, 9.53, 19.81], [0.95, 2.1, 31.79], [-7.36, 7.97, 31.57], [-7.34, 7.97, 29.61], [0.92, 2.1, 28.71], [-9.21, 7.74, 27.32], [-7.34, 7.97, 26.03], [0.92, 2.1, 24.69], [-9.19, 7.73, 23.34], [-7.33, 7.94, 22.09], [0.9, 2.02, 20.54], [-9.28, 7.67, 19.83], [-5.03, 4.81, 31.79], [-3.94, 3.23, 31.57], [-3.93, 3.22, 29.61], [-5.06, 4.81, 28.71], [-1.09, 10.46, 27.32], [-3.92, 3.23, 26.03], [-5.06, 4.81, 24.71], [-1.07, 10.46, 23.33], [-3.9, 3.26, 22.1], [-5.06, 4.83, 20.76], [-0.89, 10.54, 19.75], [-2.89, 10.23, 31.79], [-1.8, 8.65, 31.57], [-1.79, 8.65, 29.61], [-2.92, 10.23, 28.71], [-3.66, 8.42, 27.32], [-1.79, 8.65, 26.03], [-2.92, 10.23, 24.69], [-3.63, 8.44, 23.34], [-1.77, 8.67, 22.05], [-2.9, 10.25, 20.52], [-3.66, 8.28, 19.86], [-5.46, 8.2, 31.79], [-4.36, 6.61, 31.57], [-4.35, 6.61, 29.61], [-5.49, 8.2, 28.71], [-6.22, 6.39, 27.32], [-4.35, 6.62, 26.03], [-5.49, 8.2, 24.71], [-6.22, 6.38, 23.35], [-4.35, 6.62, 22.14], [-5.49, 8.12, 20.74], [-6.14, 6.37, 19.72], [0.1, 8.88, 31.79], [1.19, 7.29, 31.57], [1.2, 7.29, 29.61], [0.07, 8.87, 28.71], [-0.66, 7.07, 27.32], [1.21, 7.29, 26.03], [0.07, 8.88, 24.69], [-0.64, 7.08, 23.33], [1.22, 7.31, 22.09], [0.1, 8.9, 20.55], [-0.72, 7.16, 19.73], [-2.47, 6.84, 31.79], [-1.37, 5.26, 31.57], [-1.36, 5.26, 29.61], [-2.5, 6.84, 28.71], [-3.23, 5.03, 27.32], [-1.36, 5.26, 26.03], [-2.49, 6.85, 24.7], [-3.19, 5.03, 23.36], [-1.32, 5.29, 22.06], [-2.48, 6.86, 20.73], [-3.25, 5.14, 19.95]], "largest_force_eV_per_A": 0.027}, "notes_on_the_results": {"warnings": ["Hf₃Al₃C₅ has few states at its Fermi level, which its faces, strain or doping can therefore move, and it's calculated without spin–orbit coupling."]}, "run_times": ["structure search with the learned potential PET-MAD and D3 (241 atoms): 619 s on 16 vCPUs (Intel Xeon).", "r²SCAN+rVV10 relaxation of a slab in our DFT code, 7 runs (120 to 241 atoms): 117 to 1,728 s each on 16 vCPUs (AMD EPYC, Intel Xeon).", "r²SCAN+rVV10 single point of a slab in our DFT code, 3 runs (241 atoms): 680 to 1,415 s each on 60 vCPUs (AMD EPYC, Intel Xeon).", "r²SCAN+rVV10 single point of a slab in our DFT code, 4 runs (120 to 121 atoms): 217 to 432 s each on 16 vCPUs (AMD EPYC, Intel Xeon)."]}